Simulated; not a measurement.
{"film": "amorphous InGaZnO₄ (cooled at 3 K/ps)", "defect": "one F in place of an O", "series": "F atoms in place of O in amorphous InGaZnO₄ (cooled at 3 K/ps), from site to site", "method": "Plane-wave PAW DFT in our DFT code, at the one k-point (¼, ¼, ¼) and at the film's own fixed lattice. r²SCAN found the structures, with the middle of a smooth cutoff at 330 eV in the searches and then at 540 eV. HSE06, DD-PBE0 and HISS are single points at those structures, at 510 eV. DD-PBE0 has 1/ε∞ = 0.275 of exact exchange, by the film's calculated ε∞, and HISS is a double range-separated hybrid. An even number of electrons was relaxed without spin, and then tested for a lower magnetic state in r²SCAN, but not in the hybrids. \"HSE06, relaxed\" is no single point, but has each structure converged again in HSE06. At each charge DFT relaxed starting structures about the site. Where a first round of those gave a form of the wanted sort, with an even number of electrons, a learned potential proposed more. The lowest form of that sort was taken, which needn't be the lowest in the cell. Where hops were searched, it then settled, step by step, into any lower minimum that it reaches with its charge kept, either over less than 0.2 eV or, if that minimum is no hop away, by a way no higher than its lowest hop. The film wasn't annealed about it. At +1 it's the ion F⁻ at the chosen O's site, or within 2.5 Å of it. At −1, r²SCAN searched for a form that traps two further electrons on metals, of which one lies within 4.2 Å of that site or of the ion. Where there is none, or the level (+1/−1) lies over the conduction edge, it's a shallow donor as far as this search shows, and any such trap is at most metastable. Its starts had the ion at or beside its site, so that form and level are for an ion that has had no time to diffuse away. Parting into a neutral vacancy and a distant ion is often lower, and is estimated apart, where both were calculated. That adds the vacancy's formation energy to that of the added ion that is its cell's lowest in r²SCAN, with no interaction or barrier. Charge 0 wasn't searched, since all three traps of one electron that we tested gave it to the band in a larger cell. A formation energy has the Fermi level at the same method's conduction edge, counts F from ½F₂ and O from ½O₂ at rest, and has Kumagai and Oba's correction for a charge's images. A level (q/q′) is the Fermi level at which those charges' lowest forms tie. Unless they say otherwise, levels are counted from the same method's conduction edge in the perfect cell, with its atoms at rest, so a positive one is in the band. The valence edge is that cell's highest filled level, and a level under it means that the holes would rather be in the band. Two charges' forms may lie at different places, and what is calculated from both then includes the energy of that move. The edges are from a 2×2×2 mesh through Γ. Electrons that spread over more than a quarter of the atoms are the band's, and give no value. Atoms' charges and spins, lengths and harmonic wavenumbers are r²SCAN's, the last with all but the defect's own atoms held. A free energy adds the ideal gases, those atoms' modes and an O₂'s spin states, less the chosen O's three modes for each O of the film that those atoms include or replace, and no other change in the film's vibrations or edges. To see whether the glass itself had relaxed, each of r²SCAN's forms was undone and relaxed, which can miss a gain. A form one hop away wasn't, and may include one. It's the end of a hop that was recorded, and others may end lower. In, Ga and Zn count as bonded to O, F or N within 2.65, 2.35 and 2.5 Å, and to Cl within 0.35 more. Two anions are bonded within 2.1 Å, or 2.3 with Cl. A metal's count of O leaves out an added O₂. Its bond to O is broken or made if it passes that length by 0.15 Å on both sides. Coordinates are in Å from the middle of the defect's anions, or from the O that has most of a lone hole, as are a form's distances to the chosen site and to other forms. The film's change leaves out any atom that is added or taken out, with its bonds.", "film's_making": "The film is modelled by 8 cubic, periodic and stoichiometric cells of 168 atoms, with no surface and no hydrogen of their own. A learned potential cooled each from a melt, at 3 K/ps from 1,900 to 700 K, at no pressure. r²SCAN relaxed the cells to zero pressure, though a cube keeps a shear stress of about 1 GPa, and aged them: it put a vacancy (neutral, and +2) or a proton at each O, or a hydride beside each metal atom, relaxed, undid that and relaxed again, and kept any form that was over 0.04 eV lower with no O–O or metal–metal bond. A wider search can still find lower ones. A sputtered or ALD film isn't made so, and its structure may differ.", "known_errors": "At 30 sites of ten such defects in three compositions, r²SCAN's search was repeated with up to twice the starts and other random shakes. Of their 55 forms, 51 kept their energy within 0.05 eV. The other four differed by 0.3 to 0.5 eV (20 to 35% of r²SCAN's mean gap), two each way, so a search can miss a lower form. The two that fell were among the five traps beside F or Cl, so the level (+1/−1) may well be too high, there by 0.15 eV. In cells four times as large, relaxed again in r²SCAN at the lower cutoff and with no new search, 55 formation energies moved by 0.13 eV, and 39 levels by 0.12 (root mean squares; both about 9% of that gap). Those of charged added O, of two holes and of two trapped electrons moved by up to 0.5. At the same structures, 16 r²SCAN levels differed in VASP by 0.04 eV, and 47 formation energies by 0.08 (root mean squares; 3 and 6% of that gap). From each method's conduction edge, 27 two-electron levels of added O, and of N, F or Cl in an O's place, lay on average 0.60 eV higher in r²SCAN than in the RPA with G₀W₀'s edge, and 0.42 higher in HSE06 (20 and 14% of G₀W₀'s gap). DD-PBE0's and HISS's differed from the RPA's by 2 and 4% of it (root mean squares).", "lab_check": "No energy or level of this defect in an amorphous film was compared with a measurement, so those and their trends with composition are unchecked. In crystals, the enthalpies of making ZnF₂ and GaF₃ from their metals' oxides and F₂, with O₂ given off, were compared with measured ones, at 298 K and with r²SCAN's harmonic modes. HSE06's were 2.5% off (0.05 eV for each F; a root mean square), within our bar of 0.2 eV, r²SCAN's and DD-PBE0's 3%, and HISS's 6%. In crystalline In₂O₃ and ZnO, r²SCAN's search found no form that traps further electrons. That agrees with measured films of In₂O₃ and (Mg,Zn)O, in which F is a shallow donor, though most of their F gives no carrier. HSE06's gap of amorphous InGaZnO₄ is 21% under measured ones, and DD-PBE0's and HISS's are 8 to 9% over.", "cell": {"atoms": "In24 Ga24 Zn24 O96", "side_Å": 12.88, "film's_density_g/cm³": 5.88}, "site": "cell 5, site 91 (InGaZn), an O that was chosen at random, apart from its cell's others", "that_O_in_the_perfect_film": {"its_metals_(and_how_many_O_each_has)": "Ga at 1.87 Å (4 O), Zn at 2.06 Å (4 O), In at 2.12 Å (5 O)", "Bader_charge_e": -1.29, "electron's_potential_energy_over_the_mean_at_O_eV": -0.02, "atoms_within_3.5_Å_of_it_xyz": "O 0.00 0.00 0.00; Ga -1.60 -0.92 0.32; Zn 0.61 0.91 1.74; In -0.07 1.93 -0.89; O -0.63 2.39 1.16; O -0.91 -2.57 0.73; Zn 0.91 -1.91 1.93; Ga 2.10 -1.53 -1.44; O -0.02 -0.41 2.99; O 0.46 -2.07 -2.21; O -2.24 1.82 -1.07; O -2.69 -0.11 1.61; O 2.38 0.19 -2.08; O 1.77 -2.77 -0.04; O -2.98 -1.16 -0.93; Zn -2.73 1.79 0.87; O 2.20 2.54 -0.79"}, "cell's_gap_eV": {"r²SCAN": 1.35, "HSE06": 2.49, "DD-PBE0": 3.43, "HISS": 3.4, "HSE06, relaxed": 2.57}, "calculated_static_permittivity_in_the_correction": 12.8, "charges": [{"charge": "+1", "starting_structures": "26", "it_is": "a fluoride ion", "its_anions": [{"atom": "F", "its_metals_(and_how_many_O_each_has)": "Zn at 2.07 Å (3 O), In at 2.16 Å (4 O)", "Bader_charge_e": -0.79}], "from_the_chosen_site_Å": 0.6, "film's_change": {"furthest_move": "Ga by 1.21 Å", "move_over_0.5_Å": "1 Ga, 2 O and 2 In", "bonds_broken": "2 In–O and 1 Zn–O", "bonds_made": "3 In–O and 1 Ga–O"}, "atoms_within_3.5_Å_xyz": "F 0.00 0.00 0.00; Zn 0.08 0.81 1.90; In -0.65 1.88 -0.84; Ga 1.52 -1.60 -1.35; O -1.06 2.20 1.19; Zn 0.26 -2.03 1.90; O 1.83 0.08 -2.14; O 1.63 2.43 -0.78; O -0.10 -2.16 -2.15; O 1.11 -2.84 0.07; O -0.49 -0.55 3.07; O 3.19 -0.58 -0.07; O -1.61 -2.74 0.78; O 1.94 1.43 2.22; Ga 3.05 1.11 -0.95; O -2.82 1.61 -0.98", "its_own_atoms'_wavenumbers_cm⁻¹": [328, 281, 166], "formation_energy_eV": {"r²SCAN": -1.28, "HSE06": -1.13, "DD-PBE0": -0.76, "HISS": -0.92, "HSE06, relaxed": -1.09}, "of_which_the_images'_correction_in_r²SCAN_eV": 0.08, "to_add_for_a_free_energy_eV": {"against": "1 bar of F₂ and 0.2 bar of O₂", "100 °C": -0.07}}, {"charge": "−1", "starting_structures": "46, of which 29 shared their charge with a band, or had no bond to hold it", "it_is": "a fluoride ion, with two electrons trapped near it", "its_anions": [{"atom": "F", "its_metals_(and_how_many_O_each_has)": "Zn at 2.04 Å (3 O), Zn at 2.11 Å (4 O), Ga at 2.31 Å (4 O)", "Bader_charge_e": -0.82}], "trapped_electrons": {"of_the_highest_filled_level": "Ga with 3 O has 20% (and gains 0.57 e), In with 3 O has 18% (and gains 0.53 e)", "closest_of_those_metals": "Ga–In at 2.82 Å, against 3.45 in the perfect film"}, "from_the_chosen_site_Å": 1.37, "film's_change": {"furthest_move": "In by 0.58 Å", "move_over_0.5_Å": "1 In", "bonds_broken": "1 In–O"}, "atoms_within_3.5_Å_xyz": "F 0.00 0.00 0.00; Zn -0.52 1.37 1.41; Zn -0.32 -1.47 1.48; Ga 0.89 -1.16 -1.79; O 0.60 -2.59 -0.57; In -1.55 1.76 -1.40; O 2.70 -0.03 -0.49; O 1.17 0.52 -2.53; O -1.25 0.02 2.58; Ga -2.87 -0.49 -0.31; O 1.59 -1.58 1.92; O -2.12 -2.12 0.22; O 1.20 2.10 1.79; O -0.79 -1.63 -2.58; Ga 2.44 1.60 -1.33; O -1.83 2.62 0.69; O 1.07 2.88 -1.21", "its_own_atoms'_wavenumbers_cm⁻¹": [306, 244, 206], "trapped_electrons'_Kohn–Sham_level_from_the_conduction_edge_eV": {"r²SCAN": -0.58, "HSE06": -1.2, "DD-PBE0": -2.04, "HISS": -1.72, "HSE06, relaxed": -1.3}, "formation_energy_eV": {"r²SCAN": 0.63, "HSE06": 0.43, "DD-PBE0": 0.04, "HISS": 0.19, "HSE06, relaxed": 0.39}, "of_which_the_images'_correction_in_r²SCAN_eV": 0.1, "to_add_for_a_free_energy_eV": {"against": "1 bar of F₂ and 0.2 bar of O₂", "100 °C": -0.07}}], "between_the_charges'_forms_in_r²SCAN_Å": {"+1 and −1": 1.0}, "levels_from_the_conduction_edge_eV": {"(+1/−1)": {"r²SCAN": 0.96, "HSE06": 0.78, "DD-PBE0": 0.4, "HISS": 0.56, "HSE06, relaxed": 0.74}}, "stablest_of_these_charges_at_the_conduction_edge,_before_any_hop": {"r²SCAN": "+1", "HSE06": "+1", "DD-PBE0": "+1", "HISS": "+1", "HSE06, relaxed": "+1"}, "those_methods_agree_on_it": true, "formation_energy_of_this_site's_bare_vacancy,_before_any_settling_elsewhere,_by_charge_eV": {"+2": {"r²SCAN": 3.36, "HSE06": 3.59, "DD-PBE0": 4.42, "HISS": 4.54, "HSE06, relaxed": 3.66}, "0": {"r²SCAN": 3.63, "HSE06": 3.41, "DD-PBE0": 3.46, "HISS": 3.71, "HSE06, relaxed": 3.41}}, "energy_of_filling_it_from_½F₂,_with_electrons_at_the_conduction_edge_eV": {"from charge 0 to +1": {"r²SCAN": -4.91, "HSE06": -4.54, "DD-PBE0": -4.22, "HISS": -4.63, "HSE06, relaxed": -4.5}, "from charge +2 to +1": {"r²SCAN": -4.65, "HSE06": -4.72, "DD-PBE0": -5.18, "HISS": -5.46, "HSE06, relaxed": -4.74}}, "if_it_parts_into_that_vacancy_and_a_distant_ion": {"added_ions_compared_in_this_cell": 2, "formation_energy_of_the_lowest_at_−1_eV": {"r²SCAN": -3.55, "HSE06": -3.52, "DD-PBE0": -3.95, "HISS": -4.13, "HSE06, relaxed": -3.55}, "its_sum_with_the_neutral_vacancy's_eV": {"r²SCAN": 0.08, "HSE06": -0.1, "DD-PBE0": -0.49, "HISS": -0.42, "HSE06, relaxed": -0.14}, "that_sum_over_the_searched_form_at_−1_eV": {"r²SCAN": -0.56, "HSE06": -0.53, "DD-PBE0": -0.53, "HISS": -0.61, "HSE06, relaxed": -0.53}, "level_(+1/−1)_with_that_sum,_from_the_conduction_edge_eV": {"r²SCAN": 0.68, "HSE06": 0.51, "DD-PBE0": 0.13, "HISS": 0.25, "HSE06, relaxed": 0.47}, "note": "The bare vacancy is shallow in r²SCAN, so the band may take its electrons."}, "notes": ["At charge +1, the film doesn't go back once the defect is undone, but in r²SCAN stays 0.24 eV over where it began.", "In r²SCAN, HSE06, DD-PBE0, HISS and relaxed HSE06 it's a shallow donor here, unless the ion can leave its site behind, and this form at −1 is at most metastable."], "note_on_the_runs": "A run of rough relaxations has up to four, with the time of all and the steps of the longest.", "run_times": ["rough r²SCAN relaxations of a search, in our DFT code, 30 runs (168 atoms): 102 to 3,240 s each on 4 vCPUs (AMD EPYC, Intel Xeon).", "relaxations with a learned potential, and not DFT (168 atoms): 6 s on one shared H100.", "r²SCAN relaxation and single point, in our DFT code, 4 runs (168 atoms): 191 to 366 s each on 8 vCPUs (AMD EPYC, Intel Xeon).", "single points in HSE06, DD-PBE0, HISS, with the search for lower states, in our DFT code, 2 runs (168 atoms): 40 to 57 s each on one H100.", "HSE06 relaxation and single point, in our DFT code, 2 runs (168 atoms): 24 to 25 s each on one H100.", "r²SCAN force constants by finite differences, in our DFT code, 3 runs (168 atoms): 184 to 446 s each on 8 vCPUs (AMD EPYC, Intel Xeon).", "the molecule F₂ in each method, with its modes, in our DFT code (2 atoms): 213 s on 8 vCPUs (Intel Xeon).", "the molecule O₂ in each method, in our DFT code (2 atoms): 256 s on 8 vCPUs (AMD EPYC).", "rough r²SCAN relaxations of a search, in our DFT code (168 atoms): 42 s on 8 vCPUs (Intel Xeon).", "single points in HSE06, DD-PBE0, HISS, with the search for lower states, in our DFT code (168 atoms): 40 s on one H200.", "HSE06 relaxation and single point, in our DFT code (168 atoms): 27 s on one H200.", "single points in r²SCAN, HSE06, DD-PBE0, HISS, with the search for lower states, in our DFT code (168 atoms): 118 s on one H200.", "single points in HSE06, with the search for lower states, in our DFT code (168 atoms): 39 s on one H200."]}